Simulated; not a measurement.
{"title": "Next cycle's ligand exchange, on α-cristobalite SiO₂(101) with 4.9 single silanols per nm²: first ZnMe₂ binds at O–H and loses Me as CH₄; then H₂O replaces the grafted group's Me with OH, releasing CH₄; and in this step Hf(NMe₂)₄ binds at the grafted group's O–H and loses NMe₂ as HNMe₂", "sort": "next cycle's ligand exchange", "process": "Steps of this sort occur in a precursor's half-cycle of atomic layer deposition. These molecules and this surface are one of many combinations that were calculated for comparison, and need not be a working process.", "equation": "Zn–O–H* + Hf(NMe₂)₄ → Zn–O–Hf(NMe₂)₃* + HNMe₂", "notation": "A star marks what is bound to the surface. The atoms before a grafted atom count the surface's hydrogens that its ligands have taken, and it may be bonded to more. Me is methyl and NMe₂ is dimethylamido.", "surface": "α-cristobalite SiO₂(101) with 4.9 single silanols per nm², carrying the product of O–H* + ZnMe₂ → O–ZnMe* + CH₄, and then of O–ZnMe* + H₂O → O–Zn(OH)* + CH₄. Its Zn atom is bonded to one O and one OH of the face's own", "molecules": ["ZnMe₂, dimethylzinc", "H₂O, water", "Hf(NMe₂)₄, tetrakis(dimethylamido)hafnium (TDMAH)", "HNMe₂, dimethylamine"], "series": [{"series": "on α-cristobalite SiO₂(101) with 4.9 single silanols per nm²: first ZnMe₂ binds at O–H and loses Me as CH₄; then H₂O replaces the grafted group's Me with OH, releasing CH₄; and in this step M(NMe₂)₄ binds at the grafted group's O–H and loses NMe₂ as HNMe₂", "what_changes": "the central atom M", "here": "Hf"}, {"series": "on α-cristobalite SiO₂(101) with 4.9 single silanols per nm²: first ZnMe₂ binds at O–H and loses Me as CH₄; then H₂O replaces the grafted group's Me with OH, releasing CH₄; and in this step HfL₄ binds at the grafted group's O–H and loses L as HL", "what_changes": "the ligand L", "here": "NMe₂"}, {"series": "on α-cristobalite SiO₂(101) with 4.9 single silanols per nm², at a grafted M–OH: Hf(NMe₂)₄ binds at O–H and loses NMe₂ as HNMe₂", "what_changes": "the hydroxide or amide that is grafted beneath", "here": "Zn(OH)"}], "method": {"slab": "The slab was cut from the bulk crystal, with two sheets of tetrahedra. Its lowest layers are held at the bulk's places, and their cut bonds are capped with H. Its top was annealed with the learned potential PET-MAD-S 1.6, and r²SCAN+rVV10 then chose among several forms. The cell has r²SCAN+rVV10's own lattice constants. For this record DFT relaxed all but the 40 held atoms of the slab's 114 (ZnSi₃₂H₁₆O₆₅), in a periodic cell of 12.86 by 12.86 Å at 99° (1.63 nm²) that is 27.5 Å high.", "dft": "Plane-wave PAW DFT in our DFT code, with a cutoff of 540 eV (around which the plane waves fade out), the Γ point alone, Gaussian smearing of 0.01 eV and a dipole correction. Each gas is one molecule in a box, at the same cutoff. Structures were converged on r²SCAN+rVV10's own forces, to 0.03 eV/Å unless a doubt says otherwise, by our optimiser, in which a learned potential only chooses the next point. Each energy is then a single point with a search for lower electronic states, magnetic ones included. The values in HSE06-D3(BJ), rev-vdW-DF2, RPBE and ωB97M-V are such single points on r²SCAN+rVV10's structures, and not those methods' own minima or saddles. RPBE has no dispersion term, so can put a state that dispersion binds, as it does a large adsorbed molecule, far too high.", "search": "Paths were searched with the potential PET-MAD (PET-MAD-S 1.6, learned from r²SCAN without spin), with D3(BJ) added. From 2 choices of reacting atoms it relaxed 224 poses with the bonds half made, tried to climb from 32 of them to saddles, and drove the bonds from 20 other starts, and found 17 paths, repeats included. A second learned potential made 162 further searches for saddles and relaxed 200 poses of the adsorbed gas. The path that is given began as the second potential's proposal. 9 of the lowest paths were then tried in DFT. The record gives one that runs downhill from the gas if there is one, and otherwise the lowest, preferring those without side reactions. Each saddle has a negative curvature in DFT, and was followed down on both sides. A lower path, or another reaction altogether, may exist. Any barrier between the gas and the path's start wasn't searched for in DFT.", "zero_point_terms": "They are harmonic, from the vibrations of 16 atoms at and around the reacting bonds, with all the others held. Each is for r²SCAN+rVV10's own states, and needn't suit a method whose value is between others. None is given for a value whose free molecule isn't wholly among those atoms.", "warnings": "The optimiser's points go through the program's interface for dynamics, which can warn of a trajectory's energy whenever the search jumps to an unrelated structure. A real change of electronic state at a given structure shows against its single point, and is then listed as a doubt."}, "known_errors": ["This sort of step missed our check against measurements. Against 4 measured apparent activation energies, of silanes with silica's OH and of water with Al–CH₃, with zero-point terms added, r²SCAN+rVV10 was off by 0.27 eV on average (31% of their mean size), and too low in 2. On the same structures the error was 0.26 eV (30%) in HSE06-D3(BJ), 0.28 eV (33%) in rev-vdW-DF2, 0.48 eV (56%) in RPBE. Of 5 differences over 0.3 eV between those cases, r²SCAN+rVV10 had the right sign in 3, and was off by 0.45 eV (55%) on average. One reference was measured in supercritical CO₂, and one is our slope through two measured rates. No barrier of a metal precursor, or on a nitride, was checked. As a rough test of energies, one molecule's ligand exchanges in r²SCAN+rVV10 released this share of a whole cycle's measured heat, which includes the film's condensation: 72% for Al₂O₃.", "In 97 random steps of this kind, searched with one potential, a second search with twice the tries found a path more than 0.1 eV lower, or one with no barrier, in 16, where barriers averaged 0.9 eV. Three slower ones hadn't ended, and neither search can find a mechanism that wasn't among its routes.", "On our structures, mostly of non-metals, VASP's single points repeated 133 of r²SCAN+rVV10's barriers to 0.008 eV on average (1% of their mean size), and 159 reaction energies to 0.012 eV (1%). A finer k-mesh moved such values by under 0.01 eV on average (under 1%), and by 0.17 eV at most.", "Energies are electronic ones, extrapolated to no smearing, with no zero-point, thermal or entropy terms and no spin–orbit coupling. They hold for this slab and coverage, and the slab's size wasn't varied for this case."], "doubts": ["Some of these results are doubtful; see the notes after them."], "reacting_bonds": {"site_and_mechanism": "at an OH bonded to one Zn, with that group's own hydrogen", "bonds_to_form": ["H114–N117", "Hf115–O113"], "bonds_to_break": ["O113–H114"], "bonds_free_to_break_or_stay": ["Hf115–N117"]}, "outcome": "One saddle was found on the path. The path's largest rise is from the path's end to the products apart.", "values": [{"quantity": "barrier", "definition": "The energy of the saddle less that of the adsorbed complex. The path itself starts 0.15 eV above the latter, and no barrier between those two was calculated.", "eV": {"r²SCAN+rVV10": 0.46, "HSE06-D3(BJ)": 0.45, "rev-vdW-DF2": 0.41, "RPBE": 0.31, "ωB97M-V": 0.57}, "agreement": "The slab's 4 methods with dispersion span 0.16 eV, or 35% of r²SCAN+rVV10's value.", "zero_point_term_to_add_eV": {"r²SCAN+rVV10": -0.12}}, {"quantity": "saddle's energy from the gas", "definition": "The energy of the saddle less that of the reactants apart. It's negative where the saddle lies below the gas's level.", "eV": {"r²SCAN+rVV10": -1.61, "HSE06-D3(BJ)": -1.55, "rev-vdW-DF2": -1.34, "RPBE": 0.11, "ωB97M-V": -1.57}, "agreement": "The slab's 4 methods with dispersion agree on the sign, and span 0.27 eV, or 17% of r²SCAN+rVV10's value. RPBE, without dispersion, has the opposite sign to r²SCAN+rVV10."}, {"quantity": "reverse barrier", "definition": "The energy of the saddle less that of the path's end.", "eV": {"r²SCAN+rVV10": 1.21, "HSE06-D3(BJ)": 1.21, "rev-vdW-DF2": 1.18, "RPBE": 1.23, "ωB97M-V": 1.28}, "agreement": "The slab's 4 methods with dispersion span 0.10 eV, or 8% of r²SCAN+rVV10's value.", "zero_point_term_to_add_eV": {"r²SCAN+rVV10": -0.18}}, {"quantity": "largest rise", "definition": "Each method's own largest rise from one state to a later one, between the reactants and the products, among the states that it calculated. In r²SCAN+rVV10 it's from the path's end to the products apart.", "eV": {"r²SCAN+rVV10": 1.31, "HSE06-D3(BJ)": 1.24, "rev-vdW-DF2": 1.16, "RPBE": 0.31, "ωB97M-V": 1.36}, "agreement": "The slab's 4 methods with dispersion span 0.20 eV, or 15% of r²SCAN+rVV10's value.", "zero_point_term_to_add_eV": {"r²SCAN+rVV10": -0.09}}, {"quantity": "adsorption energy", "definition": "The energy of the adsorbed complex less that of the reactants apart. It's negative where the gas binds, before it reacts. Only places near the reacting sites were searched.", "eV": {"r²SCAN+rVV10": -2.07, "HSE06-D3(BJ)": -2.0, "rev-vdW-DF2": -1.75, "RPBE": -0.2, "ωB97M-V": -2.14}, "agreement": "The slab's 4 methods with dispersion agree on the sign, and span 0.39 eV, or 19% of r²SCAN+rVV10's value. RPBE, without dispersion, has the same sign as r²SCAN+rVV10."}, {"quantity": "reaction energy", "definition": "The energy of the products apart less that of the reactants apart. It's negative where the step releases energy. The surface after was relaxed from this path's end, and may not be in its lowest form.", "eV": {"r²SCAN+rVV10": -1.51, "HSE06-D3(BJ)": -1.52, "rev-vdW-DF2": -1.36, "RPBE": -0.91, "ωB97M-V": -1.49}, "agreement": "The slab's 4 methods with dispersion agree on the sign, and span 0.16 eV, or 11% of r²SCAN+rVV10's value. RPBE, without dispersion, has the same sign as r²SCAN+rVV10."}, {"quantity": "reaction energy to the lowest product found", "definition": "The same equation's energy, to the lowest product of a separate search over sites and conformers, which a learned potential proposed and DFT relaxed. No path to that product was calculated. This case's series take this value. Its route or site, before it relaxed: at an OH on Zn, with the proton of a neighbour, an OH bonded to one Si and one Zn, with the protons on and beside the graft free to move. In it O104 is bonded to Si81 and Zn112; O105 is bonded to H109, Si82 and Hf115; H109 is bonded to O105; O113 is bonded to H114, Zn112 and Hf115; H114 is bonded to O113; Hf115 is bonded to N135, O113, N144, O98, N126 and O105. It's the lower of the two in r²SCAN+rVV10, but in RPBE the product of the plain reaction energy lies lower.", "eV": {"r²SCAN+rVV10": -2.38, "HSE06-D3(BJ)": -2.24, "rev-vdW-DF2": -1.99, "RPBE": -0.58, "ωB97M-V": -2.49}, "agreement": "The slab's 4 methods with dispersion agree on the sign, and span 0.50 eV, or 21% of r²SCAN+rVV10's value. RPBE, without dispersion, has the same sign as r²SCAN+rVV10."}, {"quantity": "reaction energy before anything leaves", "definition": "The energy of the path's end less that of the reactants apart.", "eV": {"r²SCAN+rVV10": -2.82, "HSE06-D3(BJ)": -2.76, "rev-vdW-DF2": -2.52, "RPBE": -1.11, "ωB97M-V": -2.85}, "agreement": "The slab's 4 methods with dispersion agree on the sign, and span 0.33 eV, or 12% of r²SCAN+rVV10's value. RPBE, without dispersion, has the same sign as r²SCAN+rVV10."}, {"quantity": "desorption energy of what leaves", "definition": "The energy of the products apart less that of the path's end. It includes the surface's relaxation afterwards, and no barrier to it was searched for.", "eV": {"r²SCAN+rVV10": 1.31, "HSE06-D3(BJ)": 1.24, "rev-vdW-DF2": 1.16, "RPBE": 0.2, "ωB97M-V": 1.36}, "agreement": "The slab's 4 methods with dispersion agree on the sign, and span 0.20 eV, or 15% of r²SCAN+rVV10's value. RPBE, without dispersion, has the same sign as r²SCAN+rVV10.", "zero_point_term_to_add_eV": {"r²SCAN+rVV10": -0.09}}], "rate_constants": {"about": "log₁₀ of rates in s⁻¹ over one saddle at one site, by harmonic transition-state theory. Each takes its method's energies, and r²SCAN+rVV10's quantum vibrations of the atoms that the zero-point terms cover, with those under 50 cm⁻¹ raised to that. The spread is that of the methods with dispersion. It isn't the whole error, since tunnelling, other paths, anharmonic motion and the other atoms' entropy are left out. None is given where a barrier is too low for the theory, or from a molecule that the method binds by under 3kT. They haven't been checked against measurements, and aren't rates of growth or etching.", "tables": [{"of": "From the adsorbed complex over the saddle. The molecule can desorb instead, so this doesn't rank gases by how readily they react. The products lie above this saddle, so the whole step can be far slower.", "rates": [{"celsius": 100, "log10_per_second": {"r²SCAN+rVV10": 8.2, "HSE06-D3(BJ)": 8.4, "rev-vdW-DF2": 8.8, "RPBE": 10.2, "ωB97M-V": 6.7}, "spread_in_decades": 2.1}, {"celsius": 200, "log10_per_second": {"r²SCAN+rVV10": 9.2, "HSE06-D3(BJ)": 9.4, "rev-vdW-DF2": 9.7, "RPBE": 10.8, "ωB97M-V": 8.1}, "spread_in_decades": 1.6}, {"celsius": 300, "log10_per_second": {"r²SCAN+rVV10": 9.9, "HSE06-D3(BJ)": 10.0, "rev-vdW-DF2": 10.3, "RPBE": null, "ωB97M-V": 8.9}, "spread_in_decades": 1.4}, {"celsius": 400, "log10_per_second": {"r²SCAN+rVV10": 10.4, "HSE06-D3(BJ)": 10.4, "rev-vdW-DF2": 10.7, "RPBE": null, "ωB97M-V": 9.5}, "spread_in_decades": 1.2}]}, {"of": "Backwards from the path's end over the saddle. The molecule can desorb instead, so this doesn't rank gases by how readily they react.", "rates": [{"celsius": 100, "log10_per_second": {"r²SCAN+rVV10": -1.2, "HSE06-D3(BJ)": -1.3, "rev-vdW-DF2": -0.8, "RPBE": -1.4, "ωB97M-V": -2.2}, "spread_in_decades": 1.4}, {"celsius": 200, "log10_per_second": {"r²SCAN+rVV10": 1.8, "HSE06-D3(BJ)": 1.8, "rev-vdW-DF2": 2.1, "RPBE": null, "ωB97M-V": 1.0}, "spread_in_decades": 1.1}, {"celsius": 300, "log10_per_second": {"r²SCAN+rVV10": 3.7, "HSE06-D3(BJ)": 3.7, "rev-vdW-DF2": 4.0, "RPBE": null, "ωB97M-V": 3.1}, "spread_in_decades": 0.9}, {"celsius": 400, "log10_per_second": {"r²SCAN+rVV10": 5.1, "HSE06-D3(BJ)": 5.1, "rev-vdW-DF2": 5.4, "RPBE": null, "ωB97M-V": 4.6}, "spread_in_decades": 0.8}]}]}, "notes": ["In the search for the lowest product the protons around the graft could move. So its bridging O usually keeps an H, with a neighbouring group having lost one instead, and the graft can gain a further bond to the surface. The equation shows neither."], "states": {"about": "All of these are r²SCAN+rVV10's, unless a key names another method. An atom's number is its place in the cell, and a bonded neighbour is any atom within about 1.3 times the sum of the covalent radii, which at a saddle can be a mere contact. Energies count from the surface before the step, with any arriving gas far away. An imaginary wavenumber is from DFT's curvature along a direction that the optimiser's model gave, so its size is a lower limit. Stiff vibrations are the harmonic ones above 1300 cm⁻¹, of the atoms around the reacting bonds alone. A slab's gap and edges are those of the whole thin slab at its k-points, surface states and underside included, so they aren't the material's own. Where a molecule has no bound empty level, its LUMO is a state of its box. The dipole is the whole cell's, and is positive where its positive end is on top.", "in_order": [{"state": "the surface before the step", "is": "a minimum", "lengths_Å": {"O113–H114": 0.96}, "stiff_vibrations_per_cm": [3856], "bonded_neighbours_Å": {"O113": "H114 0.96, Zn112 1.80", "H114": "O113 0.96"}, "bader_charges_e": {"O113": -1.2, "H114": 0.57}, "gap_eV": {"r²SCAN+rVV10": 5.62, "HSE06-D3(BJ)": 6.76}, "band_edges_from_the_vacuum_eV": {"r²SCAN+rVV10": {"highest_filled": -7.45, "lowest_empty": -1.83}, "HSE06-D3(BJ)": {"highest_filled": -8.38, "lowest_empty": -1.62}}, "dipole_e_Å": -0.07}, {"state": "the arriving gas", "is": "a molecule of HfC₈H₂₄N₄", "lengths_Å": {"Hf115–N117": 2.03}, "bonded_neighbours_Å": {"Hf115": "N117 2.03, N135 2.03, N144 2.04, N126 2.04", "N117": "C118 1.44, C116 1.45, Hf115 2.03"}, "bader_charges_e": {"Hf115": 2.4, "N117": -1.27}, "homo_lumo_gap_eV": {"r²SCAN+rVV10": 4.44, "HSE06-D3(BJ)": 4.79}}, {"state": "the adsorbed complex", "is": "a minimum off the path, the lowest that was found with the gas whole, which may lie at another site", "energy_eV": -2.07, "lengths_Å": {"Hf115–N117": 2.3, "N117–Zn112": 1.96, "Hf115–O113": 2.23}, "bonded_neighbours_Å": {"Zn112": "O98 1.84, O113 2.02, O104 2.19, N117 1.96", "O113": "H114 0.96, Zn112 2.02, Hf115 2.23", "Hf115": "N126 2.02, N135 2.05, N144 2.06, N117 2.30, O113 2.23", "N117": "C116 1.46, C118 1.47, Zn112 1.96, Hf115 2.30"}, "bader_charges_e": {"Zn112": 1.3, "O113": -1.28, "Hf115": 2.46, "N117": -1.22, "sum over the atoms from the gas": 0.16}, "gap_eV": {"r²SCAN+rVV10": 3.08, "HSE06-D3(BJ)": 3.9}, "dipole_e_Å": 0.18, "other_bonds_since_the_reactants": "Zn112–N117 formed"}, {"state": "the path's start", "is": "a minimum", "energy_eV": -1.91, "lengths_Å": {"H114–N117": 2.52, "Hf115–O113": 2.18, "O113–H114": 0.97, "Hf115–N117": 2.08}, "other_bonds_since_the_reactants": "Zn112–N135 formed"}, {"state": "the saddle", "is": "a saddle", "energy_eV": -1.61, "lengths_Å": {"H114–N117": 1.44, "Hf115–O113": 2.12, "O113–H114": 1.13, "Hf115–N117": 2.22}, "angles_deg": {"O113–H114–N117": 139, "Hf115–N117–H114": 70, "H114–O113–Hf115": 79, "N117–Hf115–O113": 67}, "imaginary_wavenumber_per_cm": 746, "bonded_neighbours_Å": {"O113": "H114 1.13, Zn112 1.96, Hf115 2.12", "H114": "O113 1.13, Hf115 2.20", "Hf115": "N144 2.02, N126 2.02, N117 2.22, N135 2.26, O113 2.12, H114 2.20, C145 2.85", "N117": "C116 1.45, C118 1.46, Hf115 2.22"}, "bader_charges_e": {"O113": -1.31, "H114": 0.57, "Hf115": 2.47, "N117": -1.25}, "gap_eV": {"r²SCAN+rVV10": 3.61, "HSE06-D3(BJ)": 4.44}, "dipole_e_Å": 0.63, "other_bonds_since_the_reactants": "Zn112–N135 formed"}, {"state": "the path's end", "is": "a minimum", "energy_eV": -2.82, "lengths_Å": {"H114–N117": 1.02, "Hf115–O113": 1.93, "O113–H114": 2.91, "Hf115–N117": 2.4}, "bonded_neighbours_Å": {"O113": "Hf115 1.93, Zn112 1.94", "H114": "N117 1.02", "Hf115": "O113 1.93, N126 2.04, N144 2.05, N135 2.27, N117 2.40", "N117": "H114 1.02, C116 1.47, C118 1.48, Hf115 2.40"}, "bader_charges_e": {"O113": -1.28, "H114": 0.38, "Hf115": 2.47, "N117": -1.09}, "gap_eV": {"r²SCAN+rVV10": 3.78, "HSE06-D3(BJ)": 4.54}, "dipole_e_Å": 0.65, "other_bonds_since_the_reactants": "Zn112–N135 formed"}, {"state": "the surface after the step", "is": "a minimum", "lengths_Å": {"Hf115–O113": 1.89}, "bonded_neighbours_Å": {"O113": "Hf115 1.89, Zn112 1.96", "Hf115": "O113 1.89, N144 2.02, N126 2.04, N135 2.17"}, "bader_charges_e": {"O113": -1.25, "Hf115": 2.41}, "gap_eV": {"r²SCAN+rVV10": 4.16, "HSE06-D3(BJ)": 4.94}, "band_edges_from_the_vacuum_eV": {"r²SCAN+rVV10": {"highest_filled": -5.12, "lowest_empty": -0.96}, "HSE06-D3(BJ)": {"highest_filled": -5.76, "lowest_empty": -0.82}}, "dipole_e_Å": 0.76, "other_bonds_since_the_reactants": "Zn112–N135 formed"}, {"state": "the leaving gas", "is": "a molecule of C₂H₇N", "lengths_Å": {"H114–N117": 1.01}, "bonded_neighbours_Å": {"H114": "N117 1.01", "N117": "H114 1.01, C116 1.45, C118 1.45"}, "bader_charges_e": {"H114": 0.34, "N117": -1.03}, "homo_lumo_gap_eV": {"r²SCAN+rVV10": 5.15, "HSE06-D3(BJ)": 5.61}}]}, "structures": {"about": "Positions in Å of the reacting groups and the atoms that hold them, with the vacuum along +z. The slab is periodic in its plane, so two bonded atoms may be printed a cell apart. The minima and saddles are r²SCAN+rVV10's.", "the path's start": "Zn112 2.66 11.63 15.01; O113 3.16 13.55 15.44; H114 3.61 14.08 14.77; Hf115 4.68 13.04 16.92; C116 7.06 14.90 15.92; N117 5.64 14.70 16.13; C118 4.92 15.93 15.86; H119 7.43 15.78 16.48; H120 7.63 14.04 16.27; H121 7.32 15.06 14.87; H122 5.36 16.78 16.41; H123 3.88 15.86 16.17; H124 4.94 16.22 14.80; C125 2.95 14.40 18.96; N126 4.19 13.67 18.78; C127 5.10 13.90 19.88; H128 3.13 15.47 19.15; H129 2.32 14.34 18.07; H130 2.36 14.02 19.81; H131 6.07 13.43 19.70; H132 4.71 13.51 20.83; H133 5.29 14.98 20.03; C134 2.02 11.33 17.69; N135 3.19 11.20 16.81; C136 3.76 9.86 17.01; H137 1.52 12.29 17.52; H138 2.31 11.29 18.74; H139 1.28 10.54 17.51; H140 4.65 9.72 16.39; H141 4.06 9.71 18.05; H142 3.04 9.07 16.76; C143 7.28 11.49 15.95; N144 6.33 11.84 16.98; C145 6.59 11.11 18.20; H146 7.13 12.10 15.06; H147 8.31 11.65 16.29; H148 7.21 10.43 15.67; H149 5.82 11.30 18.96; H150 6.60 10.02 18.03; H151 7.56 11.38 18.64", "the saddle": "Zn112 2.66 11.78 14.93; O113 3.08 13.61 15.49; H114 4.00 14.26 15.35; Hf115 4.24 13.02 17.16; C116 6.49 14.91 15.81; N117 5.08 14.80 16.13; C118 4.56 16.10 16.55; H119 7.10 15.12 16.70; H120 6.86 13.99 15.36; H121 6.67 15.72 15.09; H122 5.02 16.43 17.50; H123 3.48 16.05 16.70; H124 4.76 16.87 15.80; C125 2.32 14.47 18.85; N126 3.60 13.78 18.92; C127 4.18 13.89 20.23; H128 2.41 15.53 19.13; H129 1.90 14.43 17.84; H130 1.58 14.01 19.53; H131 5.18 13.45 20.26; H132 3.57 13.39 21.00; H133 4.28 14.94 20.53; C134 1.64 11.24 17.46; N135 2.95 11.19 16.81; C136 3.51 9.85 16.97; H137 1.17 12.22 17.31; H138 1.72 11.07 18.55; H139 0.96 10.48 17.05; H140 4.50 9.78 16.50; H141 3.64 9.59 18.03; H142 2.87 9.09 16.52; C143 7.04 11.53 16.42; N144 5.97 11.97 17.28; C145 6.04 11.33 18.58; H146 6.94 11.96 15.42; H147 8.03 11.82 16.82; H148 7.05 10.44 16.32; H149 5.15 11.54 19.18; H150 6.09 10.23 18.49; H151 6.91 11.66 19.16", "the path's end": "Zn112 2.68 11.93 15.00; O113 3.03 13.82 15.28; H114 5.41 15.50 15.22; Hf115 4.08 13.63 16.89; C116 6.10 16.22 16.99; N117 5.01 15.70 16.13; C118 3.98 16.73 15.93; H119 5.69 16.40 17.99; H120 6.89 15.47 17.07; H121 6.50 17.15 16.60; H122 3.54 16.97 16.90; H123 3.21 16.35 15.27; H124 4.41 17.65 15.50; C125 1.87 14.98 18.45; N126 3.24 14.50 18.54; C127 3.79 14.72 19.85; H128 1.81 16.05 18.72; H129 1.47 14.87 17.44; H130 1.20 14.44 19.14; H131 4.84 14.40 19.90; H132 3.24 14.17 20.63; H133 3.76 15.78 20.13; C134 1.94 11.41 17.68; N135 3.19 11.54 16.92; C136 4.01 10.35 17.14; H137 1.29 12.27 17.50; H138 2.13 11.36 18.76; H139 1.38 10.51 17.39; H140 4.96 10.45 16.61; H141 4.24 10.21 18.21; H142 3.51 9.44 16.79; C143 7.13 12.89 16.13; N144 6.01 12.99 17.03; C145 6.32 12.41 18.32; H146 6.91 13.39 15.18; H147 8.04 13.36 16.55; H148 7.39 11.85 15.89; H149 5.43 12.41 18.97; H150 6.64 11.36 18.24; H151 7.11 12.96 18.85"}, "notes_on_the_results": {"doubts": ["The prepared surface is metastable. ", "Another proposed path, which might be lower, came to nothing in DFT. It reacted in another way first.", "One of the potential's lowest adsorbed complexes reacted as DFT relaxed it, by this step or another, so there may be a way with no barrier, or a deeper well before the saddle.", "This path's product lies 0.9 eV above the lowest that was found in r²SCAN+rVV10, so the rise to it is this path's alone, and the step's may be far lower."]}, "run_times": ["search for the lowest product with the learned potential PET-MAD and D3(BJ), 3 runs (119 to 151 atoms): 305 to 852 s each on 16 vCPUs (AMD EPYC, Intel Xeon).", "first guesses at the step's saddles with the learned potential PET-MAD and D3(BJ), 3 runs (119 to 151 atoms): 486 to 658 s each on 16 vCPUs (AMD EPYC).", "relaxations with a learned potential, and not DFT, 4 runs (114 to 151 atoms): 23 to 98 s each on one shared H100.", "checks of the proposed structures with the learned potential PET-MAD and D3(BJ), 4 runs (119 to 151 atoms): 46 to 521 s each on 8 vCPUs (AMD EPYC, Intel Xeon).", "r²SCAN+rVV10 relaxation in our DFT code, with the learned potential PET-MAD choosing the steps, 21 runs (112 to 151 atoms): 32 to 822 s each on 16 vCPUs (AMD EPYC, Intel Xeon).", "r²SCAN+rVV10 single point in our DFT code, with a search for lower electronic states, 24 runs (112 to 151 atoms): 43 to 772 s each on 16 vCPUs (AMD EPYC, AMD EPYC 9755, Intel Xeon, Intel Xeon Platinum 8488C).", "r²SCAN+rVV10 relaxation of a molecule in our DFT code, with the learned potential PET-MAD choosing the steps, 4 runs (3 to 10 atoms): 12 to 54 s each on 8 vCPUs (AMD EPYC, AMD EPYC 9755).", "r²SCAN+rVV10 single point of a molecule in our DFT code, with a search for lower electronic states, 4 runs (3 to 10 atoms): 15 to 54 s each on 8 vCPUs (AMD EPYC, AMD EPYC 9755).", "search for the step's paths with the learned potential PET-MAD and D3(BJ) (151 atoms): 6,007 s on 16 vCPUs (AMD EPYC).", "searches for saddles and their ends with a learned potential, and not DFT, 3 runs (151 atoms): 50 to 202 s each on one shared H100.", "turning groups about their bonds, with no energies: 4 s on 4 vCPUs (Intel Xeon).", "r²SCAN+rVV10 relaxation of a molecule in our DFT code, with the learned potential PET-MAD choosing the steps (37 atoms): 97 s on 16 vCPUs (AMD EPYC).", "r²SCAN+rVV10 single point of a molecule in our DFT code, with a search for lower electronic states (37 atoms): 53 s on 16 vCPUs (AMD EPYC).", "r²SCAN+rVV10 search for saddles and their ends in our DFT code, with the learned potential PET-MAD choosing the steps (151 atoms): 2,910 s on 16 vCPUs (Intel Xeon).", "relaxations with the learned potential PET-MAD and D3(BJ), 2 runs (141 atoms): 98 to 175 s each on 16 vCPUs (AMD EPYC).", "rev-vdW-DF2 single point in our DFT code, with a search for lower electronic states, 2 runs (114 to 141 atoms): 62 to 77 s each on 16 vCPUs (AMD EPYC).", "RPBE single point in our DFT code, with a search for lower electronic states, 2 runs (114 to 141 atoms): 49 to 83 s each on 16 vCPUs (AMD EPYC, Intel Xeon).", "HSE06-D3(BJ) single point in our DFT code, with a search for lower electronic states (141 atoms): 35 s on one H100.", "ωB97M-V single point in our DFT code, with a search for lower electronic states (141 atoms): 37 s on one H100.", "rev-vdW-DF2 single point of a molecule in our DFT code, with a search for lower electronic states (37 atoms): 39 s on 16 vCPUs (AMD EPYC).", "RPBE single point of a molecule in our DFT code, with a search for lower electronic states (37 atoms): 22 s on 16 vCPUs (AMD EPYC).", "HSE06-D3(BJ) single point of a molecule in our DFT code, with a search for lower electronic states (37 atoms): 14 s on one H200.", "ωB97M-V single point of a molecule in our DFT code, with a search for lower electronic states (37 atoms): 29 s on one H200.", "rev-vdW-DF2 single point of a molecule in our DFT code, with a search for lower electronic states (10 atoms): 12 s on 8 vCPUs (AMD EPYC).", "RPBE single point of a molecule in our DFT code, with a search for lower electronic states (10 atoms): 9 s on 8 vCPUs (AMD EPYC).", "HSE06-D3(BJ) single point of a molecule in our DFT code, with a search for lower electronic states (10 atoms): 18 s on 8 vCPUs (AMD EPYC).", "ωB97M-V single point of a molecule in our DFT code, with a search for lower electronic states (10 atoms): 59 s on 8 vCPUs (AMD EPYC).", "HSE06-D3(BJ) single point in our DFT code, with a search for lower electronic states (114 atoms): 367 s on 16 vCPUs (Intel Xeon).", "ωB97M-V single point in our DFT code, with a search for lower electronic states (114 atoms): 452 s on 16 vCPUs (AMD EPYC).", "rev-vdW-DF2 single points on 4 structures in our DFT code, with a search for lower electronic states (151 atoms): 304 s on 16 vCPUs (AMD EPYC).", "RPBE single points on 4 structures in our DFT code, with a search for lower electronic states (151 atoms): 173 s on 16 vCPUs (AMD EPYC).", "HSE06-D3(BJ) single points on 4 structures in our DFT code, with a search for lower electronic states (151 atoms): 1,016 s on 16 vCPUs (AMD EPYC).", "ωB97M-V single points on 4 structures in our DFT code, with a search for lower electronic states (151 atoms): 4,442 s on 16 vCPUs (Intel Xeon).", "r²SCAN+rVV10 force constants by finite differences in our DFT code, 6 runs (37 to 151 atoms): 192 to 2,320 s each on 16 vCPUs (AMD EPYC, AMD EPYC 9755, Intel Xeon).", "r²SCAN+rVV10 force constants by finite differences in our DFT code (10 atoms): 160 s on 8 vCPUs (AMD EPYC)."]}